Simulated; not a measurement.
{"formula": "Zr2Cr4Fe3C3", "space_group": "C2/c", "property": "relaxed structure and formation energy", "method": {"name": "r²SCAN", "program": "dft", "known_error": "On magnetic metals in our tests, it missed measured formation enthalpies by 0.08 eV per atom and volumes by 2% on average. Its competing phases and elements may have used any of our builds. Put on one zero, their energies agreed within 0.13 meV per atom in nine of ten, but about one magnetic run in fifty ended in another state."}, "notes": ["A learned potential took the relaxation's first steps, and DFT finished it. No distortion of lower symmetry was looked for, except any that an order of spins or orbitals brings, so the crystal may be unstable against one.", "The hull is built from a list of measured and predicted phases of these elements, in the same method. Most of those were relaxed by a learned potential and then loosely by DFT, which in a few left the potential's cell as it was.", "In our tests the cohesive energies of 22 transition metals missed by 0.4 eV per atom on average, and a compound carries its elements' errors in proportion.", "The states at the Fermi level are averaged over about 0.1 eV.", "A label such as Cr1 counts that element's sites, in the structure's order.", "Our list of phases has no other structure of this formula, so none was compared.", "r²SCAN puts the magnetic metals Cr, Fe and Co too low in energy beside many of their compounds, so one that has been made can seem unstable, most of all where that element is among its competing phases. In our tests, the formation energies of CoSb, Co₂P, Zr₂Co, HfCo₂, FeGe, FeSi and Cr₃Si lay about 0.1 to 0.2 eV per atom above measured ones, but those of Pt's alloys with Cr or Fe (CrPt₃, FePt, FePt₃ and Fe₃Pt) lay about as far below.", "r²SCAN can give a metal moments that are too large, or that the real one lacks, and can choose the wrong order."], "values": {"formation_energy_eV_per_atom": -0.194, "energy_above_hull_meV_per_atom": 141, "cohesive_energy_eV_per_atom": 5.37, "band_gap_eV": 0.0, "states_at_fermi_level_per_eV_per_atom": 0.51, "unenhanced_sommerfeld_coefficient_mJ_per_K2_per_mol_of_atoms": 1.2, "density_g_per_cm3": 6.9, "volume_Å3_per_atom": 11.91, "magnetic_order": "ferromagnetic", "kind_of_order_is_decided_in_this_method": true, "net_moment_μB_per_formula_unit": 10.33, "dimensions_of_bonding": 3, "is_polar": false, "nearest_neighbours_Å": {"Cr–C": 1.94, "Zr–C": 2.3, "Fe–Fe": 2.54}, "neighbours": {"Zr": "3 C (1 at 2.30 and 2 at 2.32 Å), 8 Cr at 2.93 to 3.03 Å, 6 Fe at 2.99 to 3.09 Å and 2 Zr at 3.30 and 3.48 Å", "Cr1 and Cr2": "3 C at 1.94 to 1.97 Å, 3 Fe at 2.62 to 2.65 Å, 5 Cr at 2.64 to 2.98 Å and 4 Zr at 2.93 to 3.03 Å", "Fe1 and Fe2": "4 Fe at 2.54 to 2.55 Å, 4 Cr at 2.62 to 2.65 Å and 4 Zr at 2.99 to 3.09 Å", "C1 and C2": "4 Cr at 1.94 to 1.97 Å and 2 Zr at 2.30 to 2.32 Å [CCr₄Zr₂ octahedron, angles 85 to 99°]"}, "lowest_mixture_of_other_formulas": [{"formula": "ZrC", "space_group": "Fm-3m", "share_of_atoms": 0.333, "formation_energy_eV_per_atom": -1.003, "structure_is_from": "the Materials Project"}, {"formula": "Fe", "share_of_atoms": 0.25}, {"formula": "Cr3C2", "space_group": "Pnma", "share_of_atoms": 0.208, "formation_energy_eV_per_atom": -0.004, "structure_is_from": "the Materials Project"}, {"formula": "Cr", "share_of_atoms": 0.208}], "energy_above_that_mixture_meV_per_atom": 141}, "structure": {"cell": {"a": 8.824, "b": 5.098, "c": 13.064, "beta": 103.31}, "sites": [["Zr", "8f", 0.0404, 0.0814, 0.8797], ["Cr", "8f", 0.1092, 0.4068, 0.0781], ["Cr", "8f", 0.2287, 0.42, 0.4218], ["Fe", "4e", 0, 0.4215, 0.25], ["Fe", "8f", 0.2478, 0.1622, 0.2507], ["C", "4c", 0.25, 0.25, 0], ["C", "8f", 0.0869, 0.2606, 0.5]], "relaxed_in": "r²SCAN", "before_relaxation": {"source": "a calculated one from the Open Quantum Materials Database", "space_group": "C2/c", "cell": {"a": 8.777, "b": 5.067, "c": 12.981, "beta": 103.31}, "sites": [["Zr", "8f", 0.0398, 0.0819, 0.8784], ["Cr", "8f", 0.11, 0.406, 0.0789], ["Cr", "8f", 0.2285, 0.4211, 0.421], ["Fe", "4e", 0, 0.417, 0.25], ["Fe", "8f", 0.2493, 0.1644, 0.2506], ["C", "4c", 0.25, 0.25, 0], ["C", "8f", 0.0861, 0.2586, 0.4999]]}}, "notes_on_the_results": {"notes": ["Through its 3 C, Zr shares edges with 1 Zr and 2 Cr, and corners with 1 Zr (Zr–C–Zr 180°) and 8 Cr. Through its 3 C, each Cr shares edges with 1 Zr and 2 Cr, and corners with 4 Zr and 5 Cr (Cr–C–Cr 94 to 180°). That count leaves out Fe.", "The formation energy is relative to ω-Zr (lower in r²SCAN than its usual form), antiferromagnetic bcc Cr, ferromagnetic bcc Fe and graphite."]}, "run_times": {"relaxation_and_ground_state": ["The learned potential PET-OMat, first guess at the structure, which DFT may not use (24 atoms): 8 s on 4 vCPUs (Intel Xeon).", "r²SCAN single point (24 atoms, 36 k-points, spin-polarised): 61 s on 4 vCPUs (Intel Xeon).", "r²SCAN single point, 46 runs: from 11 s (24 atoms, 96 k-points, spin-polarised, light settings) to 4.9 min (24 atoms, 336 k-points, spin-polarised) on 16 vCPUs, summing to 63 min.", "r²SCAN relaxation, 6 runs (spin-polarised): from 68 s (24 atoms, 160 k-points, 6 steps) to 3.6 min (48 atoms, 100 k-points, 4 steps) on 16 vCPUs (Intel Xeon), summing to 14 min.", "r²SCAN single point with band energies (24 atoms, 336 k-points, bands at 233 k-points, spin-polarised): 3.0 min on 16 vCPUs (Intel Xeon).", "Together these used 21 vCPU-hours."]}}